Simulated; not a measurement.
{"material": "amorphous SiO₂/largely crystalline HfO₂ with an oxide layer of 75% Pm and 25% W", "family": "dipole layers between amorphous silica and largely crystalline hafnia", "design": {"dopant": "W", "codopant": "Pm", "share": 75}, "added_cations_1e14_per_cm2": {"Pm": 5.44, "W": 1.81}, "method": "Learned potentials made this structure. NEP89 quenched the two films, and PET-MAD relaxed them, and then, with every mass set to 25 u, melted the middle of the stack at 5000 K, held it at 3200 K for 4.5 ps, cooled it to 1400 K in 9 ps and then to 100 K, and relaxed it. r²SCAN in our DFT code at 500 eV (PAW, Γ point, dipole correction) then relaxed it for up to 12 steps, towards 0.12 eV/Å. Atoms tagged 0 stayed where the potentials put them, and those tagged 2 moved as one body. The undoped stacks' and crystalline oxides' values were calculated beforehand in our DFT code, with the same PAW files. A threshold shift is the vacuum step of a blank, which is the same stack with a layer of HfO₂, less this stack's. The learned potential is poor for open 4f shells, so it melted La in place of Pm, and only the DFT relaxation tells the two apart. There Pm is trivalent, with its 4f electrons held in the core, so their levels are left out of the gap.", "check_against_measurements": "This method missed its check: for six elements, differences between mean shifts were 0.32 V off, where 0.25 was allowed and predicting no change gives 0.44. That supports a large change's direction, and not its size. The other quantities are unchecked. No measured shift was compared for Pm. No measured shift was compared for W.", "limits": "There is no silicon channel, gate metal or fixed charge, and the layer was put at the interface by hand. The potentials have no explicit long-range electrostatics. PET-MAD's energies favour large dipoles more than r²SCAN's do, so it probably exaggerates differences between layers. The slab's free faces can set its gap. The melt's height is fixed by an assumed volume for each oxide, which the added thickness mostly repeats.", "note": "This is one small glass. Its step scatters from glass to glass by 0.6 to 1.2 V, depending on the layer, so only the mean of many is a prediction. A state's shares are as our DFT code divides it among the atoms, and another division would give other shares.", "caution": "Some of these results are doubtful; see the notes after them.", "zero_of_the_shifts": "The blank only adds HfO₂ to HfO₂, which should shift nothing, yet its vacuum step lies 0.26 ± 0.05 V from that of the stack with no layer, for an unknown cause. So the zero of these shifts is unsure by about that much, and those from the blank were mostly more negative than the measured ones.", "threshold_shift_of_all_cells_V": {"mean": -0.418, "standard_error": 0.075, "cells": 128, "mean_from_the_stack_with_no_layer": -0.153}, "r2SCAN": {"vacuum_step_hafnia_less_silica_eV": -0.602, "slab_gap_eV": 3.75, "highest_filled_state_shares": {"O": 0.95, "Si": 0.0, "Hf": 0.05, "Pm": 0.0, "W": 0.0}, "lowest_empty_state_shares": {"O": 0.38, "Si": 0.0, "Hf": 0.04, "Pm": 0.03, "W": 0.55}, "threshold_shift_V": -1.784, "largest_force_left_eV_per_angstrom": 0.091, "dopants": {"Pm": {"effective_coordination_number": 5.63, "oxygen_bond_angstrom": 2.383, "share_of_its_oxygens_on_Si": 0.32, "share_of_its_oxygens_on_Hf": 0.55}, "W": {"effective_coordination_number": 4.52, "oxygen_bond_angstrom": 1.842, "share_of_its_oxygens_on_Si": 0.0, "share_of_its_oxygens_on_Hf": 0.5}}, "Si_O_Si_bridges": 42, "oxygens_on_one_Si": 11, "O_O_bonds": 0}, "structure_from_the_learned_potentials": {"cell_angstrom": [10.5, 10.5, 30.0], "elements": "O Si Si Si O O O Si O O O Si Si O Si O Si Si Si O Si O O Si O O O Si Si O O O O O Si O O Si O O Si O O O O Si O O Si O O O O Si O Si O O O Si Si O O Si O O O O O O O O Hf O O Hf O O O O Hf O O Hf Hf O Hf O O O Hf O Hf O O O O O Hf O Hf O O O Hf O O Hf O O Hf Hf O O Hf O O O O Hf Hf O O O O Hf O Hf O O Hf O O O Hf O O O Hf O Hf O O Hf O Pm W O Pm O O O O Pm O O Pm O O W Pm O O O Pm O O", "tags": "11100011111001000110111001011001110001011000001100101011000001110010000121212211121221122211111221212111221211112122221122111122221211222222112111111111111111111111111", "positions_angstrom": [[2.715, 3.19, 14.913], [3.21, 2.722, 11.039], [6.56, 7.125, 9.305], [1.159, 3.825, 6.098], [6.919, 7.622, 6.113], [6.469, 1.469, 6.335], [10.146, 4.106, 10.029], [0.064, 2.682, 10.774], [8.011, 2.074, 13.974], [8.04, 10.01, 11.156], [3.706, 9.146, 11.253], [8.874, 3.632, 6.423], [10.361, 4.846, 8.598], [2.619, 1.148, 13.285], [3.841, 4.795, 5.901], [1.033, 4.197, 7.684], [7.846, 0.888, 7.012], [7.36, 0.673, 10.229], [4.234, 10.397, 10.152], [4.77, 3.497, 5.502], [7.667, 9.102, 12.484], [10.116, 1.259, 10.106], [0.488, 0.216, 14.376], [8.081, 8.376, 6.997], [1.217, 0.791, 8.334], [1.247, 7.37, 11.47], [1.856, 8.238, 7.515], [2.07, 10.414, 14.184], [0.494, 10.484, 9.532], [8.982, 2.022, 6.716], [10.392, 9.069, 8.967], [6.001, 9.106, 12.646], [5.667, 8.134, 10.23], [8.227, 7.622, 12.272], [2.26, 1.358, 7.232], [3.602, 4.779, 7.5], [3.718, 9.927, 8.725], [8.284, 2.718, 12.547], [2.317, 4.683, 5.309], [7.546, 2.046, 11.153], [3.569, 2.336, 13.872], [7.567, 8.204, 8.556], [1.594, 2.268, 6.083], [10.159, 4.002, 5.471], [4.715, 6.122, 5.58], [6.066, 3.047, 6.385], [1.646, 2.923, 10.887], [5.768, 0.318, 10.194], [0.318, 7.854, 7.99], [0.245, 6.421, 8.764], [1.384, 10.004, 10.796], [8.157, 9.908, 6.456], [9.885, 7.569, 14.712], [4.162, 3.597, 8.443], [9.907, 2.73, 12.227], [5.05, 8.168, 11.717], [7.372, 3.883, 5.861], [3.384, 2.216, 8.044], [7.768, 0.681, 8.598], [3.17, 9.232, 7.348], [5.41, 7.195, 6.59], [4.044, 3.773, 10.05], [6.992, 5.905, 10.227], [1.94, 8.762, 11.69], [5.585, 6.609, 8.104], [2.811, 0.039, 6.455], [3.502, 1.211, 10.669], [9.612, 7.793, 6.87], [8.996, 4.578, 7.746], [4.389, 8.449, 6.658], [5.712, 3.369, 7.957], [4.644, 6.793, 12.343], [4.202, 0.072, 24.262], [2.127, 8.809, 21.0], [5.675, 0.074, 22.878], [2.871, 0.195, 20.516], [2.91, 8.83, 24.635], [8.195, 7.072, 22.683], [7.937, 4.316, 12.502], [9.518, 8.738, 20.379], [0.228, 0.338, 17.969], [8.198, 3.573, 22.684], [7.091, 7.129, 18.996], [4.202, 3.573, 24.265], [6.786, 5.326, 23.169], [4.324, 3.028, 17.184], [0.38, 5.158, 18.849], [5.67, 7.074, 22.875], [0.103, 1.823, 24.686], [0.103, 8.824, 24.688], [2.306, 3.178, 16.865], [9.483, 5.534, 20.317], [8.195, 3.758, 20.312], [7.393, 1.89, 20.864], [1.592, 5.288, 21.015], [2.949, 0.074, 22.677], [5.35, 8.822, 24.69], [8.968, 0.462, 16.495], [9.454, 3.573, 24.266], [6.957, 8.796, 21.053], [1.536, 5.328, 23.163], [1.694, 1.825, 21.097], [6.646, 3.866, 19.009], [4.651, 10.107, 19.879], [1.54, 1.825, 23.162], [0.418, 7.076, 22.872], [2.083, 10.449, 18.658], [6.79, 1.823, 23.17], [4.104, 5.149, 20.419], [0.838, 1.86, 16.874], [5.923, 8.872, 18.988], [8.37, 7.204, 20.607], [5.674, 3.574, 22.878], [6.974, 5.382, 21.019], [1.539, 8.826, 23.161], [0.423, 0.075, 22.872], [0.101, 5.325, 24.688], [5.348, 5.324, 24.691], [1.695, 6.783, 18.813], [2.817, 3.517, 20.612], [9.452, 7.074, 24.265], [8.2, 0.067, 22.685], [5.206, 5.486, 17.315], [4.403, 7.432, 19.27], [10.207, 5.023, 14.51], [8.426, 10.444, 20.558], [2.947, 3.576, 22.681], [9.457, 0.071, 24.264], [8.161, 5.326, 24.639], [8.163, 1.826, 24.64], [9.724, 9.592, 15.263], [2.907, 5.329, 24.634], [5.321, 9.437, 17.161], [7.303, 10.354, 18.91], [6.788, 8.824, 23.168], [2.943, 7.083, 22.679], [0.422, 3.576, 22.873], [2.911, 1.826, 24.634], [4.199, 7.075, 24.263], [5.351, 1.823, 24.691], [2.779, 6.931, 20.462], [9.851, 0.879, 19.605], [8.161, 8.823, 24.641], [5.684, 5.647, 19.309], [5.355, 4.399, 14.636], [5.793, 4.869, 11.992], [0.196, 6.262, 15.783], [9.412, 3.608, 18.692], [9.121, 2.951, 16.148], [7.551, 4.692, 16.198], [1.854, 6.868, 15.749], [8.098, 9.7, 13.935], [4.072, 2.056, 20.244], [5.757, 1.669, 18.821], [0.859, 4.582, 16.745], [9.842, 6.382, 17.369], [6.323, 0.365, 15.31], [6.705, 2.335, 16.556], [3.808, 3.23, 12.454], [5.862, 4.098, 16.285], [9.789, 6.092, 12.387], [2.099, 9.074, 13.247], [4.962, 1.696, 14.275], [0.409, 9.14, 16.864], [2.842, 8.582, 17.211], [1.906, 3.737, 18.848], [2.914, 10.136, 15.503]]}, "structure_after_r2SCAN": {"cell_angstrom": [10.5, 10.5, 30.0], "elements": "O Si Si Si O O O Si O O O Si Si O Si O Si Si Si O Si O O Si O O O Si Si O O O O O Si O O Si O O Si O O O O Si O O Si O O O O Si O Si O O O Si Si O O Si O O O O O O O O Hf O O Hf O O O O Hf O O Hf Hf O Hf O O O Hf O Hf O O O O O Hf O Hf O O O Hf O O Hf O O Hf Hf O O Hf O O O O Hf Hf O O O O Hf O Hf O O Hf O O O Hf O O O Hf O Hf O O Hf O Pm W O Pm O O O O Pm O O Pm O O W Pm O O O Pm O O", "tags": "11100011111001000110111001011001110001011000001100101011000001110010000121212211121221122211111221212111221211112122221122111122221211222222112111111111111111111111111", "positions_angstrom": [[2.845, 3.362, 14.703], [3.267, 2.75, 11.028], [6.555, 7.135, 9.303], [1.159, 3.825, 6.098], [6.919, 7.622, 6.113], [6.469, 1.469, 6.335], [10.178, 4.115, 10.024], [0.127, 2.712, 10.786], [8.063, 2.233, 13.941], [8.039, 10.066, 11.153], [3.705, 9.148, 11.198], [8.874, 3.632, 6.423], [10.361, 4.846, 8.598], [2.74, 1.3, 13.102], [3.841, 4.795, 5.901], [1.033, 4.197, 7.684], [7.846, 0.888, 7.012], [7.36, 0.722, 10.228], [4.246, 10.421, 10.136], [4.77, 3.497, 5.502], [7.601, 9.15, 12.454], [10.156, 1.296, 10.108], [0.493, 0.375, 13.991], [8.081, 8.376, 6.997], [1.217, 0.791, 8.334], [1.207, 7.428, 11.512], [1.856, 8.238, 7.515], [2.1, 10.612, 13.997], [0.494, 10.495, 9.536], [8.982, 2.022, 6.716], [10.392, 9.069, 8.967], [5.948, 9.161, 12.594], [5.668, 8.167, 10.193], [8.126, 7.67, 12.231], [2.26, 1.358, 7.232], [3.602, 4.779, 7.5], [3.718, 9.927, 8.725], [8.322, 2.827, 12.488], [2.317, 4.683, 5.309], [7.557, 2.109, 11.129], [3.731, 2.415, 13.779], [7.567, 8.204, 8.556], [1.594, 2.268, 6.083], [10.159, 4.002, 5.471], [4.715, 6.122, 5.58], [6.066, 3.047, 6.385], [1.701, 2.99, 10.926], [5.773, 0.362, 10.18], [0.318, 7.854, 7.99], [0.245, 6.421, 8.764], [1.392, 10.021, 10.789], [8.157, 9.908, 6.456], [10.049, 7.788, 14.35], [4.162, 3.597, 8.443], [9.942, 2.763, 12.217], [5.046, 8.176, 11.677], [7.372, 3.883, 5.861], [3.384, 2.216, 8.044], [7.768, 0.681, 8.598], [3.17, 9.232, 7.348], [5.41, 7.195, 6.59], [4.054, 3.826, 10.025], [6.987, 5.912, 10.207], [1.966, 8.794, 11.687], [5.585, 6.609, 8.104], [2.811, 0.039, 6.455], [3.502, 1.249, 10.58], [9.612, 7.793, 6.87], [8.996, 4.578, 7.746], [4.389, 8.449, 6.658], [5.712, 3.369, 7.957], [4.649, 6.785, 12.264], [4.287, 0.528, 23.889], [2.206, 9.251, 20.652], [5.759, 0.529, 22.504], [2.958, 0.641, 20.161], [2.994, 9.285, 24.262], [8.28, 7.527, 22.31], [7.994, 4.42, 12.401], [9.566, 9.181, 19.88], [0.302, 0.601, 17.674], [8.283, 4.028, 22.311], [7.149, 7.572, 18.622], [4.287, 4.028, 23.892], [6.871, 5.781, 22.796], [4.449, 3.329, 16.988], [0.494, 5.561, 18.535], [5.754, 7.529, 22.502], [0.188, 2.278, 24.312], [0.188, 9.279, 24.315], [2.4, 3.439, 16.623], [9.552, 5.972, 19.948], [8.264, 4.212, 19.944], [7.441, 2.334, 20.486], [1.664, 5.732, 20.639], [3.034, 0.529, 22.304], [5.435, 9.277, 24.318], [9.075, 0.72, 16.223], [9.539, 4.028, 23.893], [7.046, 9.244, 20.677], [1.621, 5.783, 22.79], [1.775, 2.272, 20.723], [6.704, 4.301, 18.655], [4.746, 10.58, 19.508], [1.624, 2.28, 22.789], [0.503, 7.531, 22.5], [2.17, 10.767, 18.328], [6.874, 2.278, 22.798], [4.189, 5.618, 20.076], [0.861, 2.184, 16.63], [5.985, 9.318, 18.622], [8.439, 7.648, 20.224], [5.759, 4.029, 22.505], [7.048, 5.844, 20.64], [1.623, 9.281, 22.788], [0.508, 0.53, 22.499], [0.186, 5.78, 24.315], [5.432, 5.78, 24.318], [1.78, 7.212, 18.463], [2.94, 3.955, 20.271], [9.537, 7.529, 23.892], [8.285, 0.522, 22.312], [5.296, 5.835, 16.96], [4.448, 7.885, 18.88], [10.347, 5.238, 14.265], [8.485, 10.891, 20.173], [3.032, 4.031, 22.308], [9.542, 0.526, 23.891], [8.246, 5.781, 24.266], [8.248, 2.281, 24.267], [9.807, 9.786, 15.013], [2.992, 5.784, 24.261], [5.387, 9.766, 16.793], [7.35, 10.821, 18.518], [6.873, 9.279, 22.795], [3.028, 7.538, 22.306], [0.507, 4.031, 22.5], [2.996, 2.281, 24.261], [4.284, 7.53, 23.89], [5.436, 2.278, 24.318], [2.855, 7.376, 20.11], [9.919, 1.319, 19.246], [8.246, 9.278, 24.268], [5.751, 6.097, 18.943], [5.505, 4.548, 14.405], [5.831, 4.928, 11.958], [0.378, 6.54, 15.485], [9.485, 4.023, 18.343], [9.204, 3.208, 15.997], [7.686, 4.965, 15.934], [2.023, 7.191, 15.491], [8.046, 9.793, 13.885], [4.173, 2.484, 19.977], [5.86, 2.11, 18.612], [1.036, 4.907, 16.45], [9.967, 6.717, 17.028], [6.616, 0.642, 15.281], [6.874, 2.631, 16.46], [4.04, 3.264, 12.355], [6.003, 4.373, 16.081], [9.747, 6.237, 12.304], [2.231, 9.182, 13.211], [5.072, 1.752, 14.26], [0.48, 9.374, 16.58], [2.909, 8.904, 16.937], [1.995, 4.123, 18.542], [2.817, 10.51, 15.4]]}, "notes_on_the_results": {"known_limit": "Where our DFT code holds a lanthanide's 4f shell in the core, it uses pslibrary's PAW files with an added f projector. That projector was set by agreement with VASP, so a repeat in VASP isn't wholly independent. "}, "run_times": ["melt and quench of 2 cells with the learned potential PET-MAD, 64 runs (167 atoms): 3,200 to 5,192 s each on 4 vCPUs (AMD EPYC, Intel Xeon).", "r²SCAN relaxation in our DFT code, 128 runs (167 atoms): 168 to 844 s each on 16 vCPUs (AMD EPYC, Intel Xeon).", "HSE06 single point in our DFT code, 4 runs (167 atoms): 476 to 1,114 s each on 16 vCPUs (AMD EPYC, Intel Xeon)."]}